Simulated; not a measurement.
{"formula": "MgAg2Zn", "space_group": "Imm2", "property": "Bader charges", "method": {"name": "r²SCAN, with Bader's analysis of the density", "program": "our DFT code", "known_error": "In our tests on over 100 crystals, our DFT code's and VASP's mean charges of an element differed by 0.01 e in the median, and by about 0.3 e at most, in perchlorates, where our DFT code's match a calculation with all the electrons."}, "notes": ["Sites are numbered by element in the order of the structure's list, and are given only where an element's atoms differ by 0.05 e or more.", "A Bader charge is not an oxidation state: in a salt it's usually smaller, and in an alloy it also counts how the atoms share the space.", "Our own script averages the atoms' charges, and gives any maximum of the density on a bond between two like atoms of a non-metal or metalloid to those atoms.", "Electrons between the atoms, as in an electride, count as an atom's unless the density has a maximum there."], "caution": "The crystal's structure or ground state is in some doubt; see the notes after the results.", "values": {"mean_charges_e": {"Mg": 1.57, "Ag": -0.73, "Zn": -0.11}, "charges_of_unlike_sites_e": {"Ag1": -0.8, "Ag2": -0.66}, "mean_basin_volumes_Å3": {"Mg": 6.0, "Ag": 21.9, "Zn": 16.8}}, "structure": {"cell": {"a": 3.901, "b": 3.982, "c": 8.565}, "sites": [["Mg", "2a", 0, 0, 0], ["Ag", "2a", 0, 0, 0.498], ["Ag", "2b", 0, 0.5, 0.2489], ["Zn", "2b", 0, 0.5, 0.7507]], "relaxed_in": "r²SCAN", "starting_structure": "a calculated one from the Alexandria database"}, "ground_state": {"method": "r²SCAN", "program": "our DFT code", "energy_above_hull_meV_per_atom": 15, "magnetic_order": "none"}, "notes_on_the_results": {"notes": ["The remaining notes are on the crystal's structure and ground state.", "The crystal's structure is within 0.1 Å of space group I-4m2.", "The crystal's relaxation began in space group Cm with 4 atoms in the primitive cell, and ended within 0.03 Å of the higher symmetry of space group Imm2.", "Another structure of this formula, a measured one (COD 1509668) in space group Fm-3m, lies 11 meV per atom below the crystal."]}, "run_times": {"this_property": ["Our DFT code, r²SCAN single point with Bader charges (4 atoms, 3,200 k-points): 49 s on 4 vCPUs (Intel Xeon)."]}}